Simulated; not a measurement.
{"material": "amorphous SiO₂/largely crystalline HfO₂ with an oxide layer of 75% Na and 25% Li", "family": "dipole layers between amorphous silica and largely crystalline hafnia", "design": {"dopant": "Li", "codopant": "Na", "share": 75}, "added_cations_1e14_per_cm2": {"Li": 1.81, "Na": 5.44}, "method": "Learned potentials made this structure. NEP89 quenched the two films, and PET-MAD relaxed them, and then, with every mass set to 25 u, melted the middle of the stack at 5000 K, held it at 3200 K for 4.5 ps, cooled it to 1400 K in 9 ps and then to 100 K, and relaxed it. r²SCAN at 500 eV (PAW, Γ point, dipole correction) then relaxed it for up to 12 steps, towards 0.12 eV/Å. Atoms tagged 0 stayed where the potentials put them, and those tagged 2 moved as one body. The undoped stacks' and crystalline oxides' values were calculated beforehand in the DFT code, with the same PAW files. A threshold shift is the vacuum step of a blank, which is the same stack with a layer of HfO₂, less this stack's.", "check_against_measurements": "This method missed its check: for six elements, differences between mean shifts were 0.32 V off, where 0.25 was allowed and predicting no change gives 0.44. That supports a large change's direction, and not its size. The other quantities are unchecked. No measured shift was compared for Li. No measured shift was compared for Na.", "limits": "There is no silicon channel, gate metal or fixed charge, and the layer was put at the interface by hand. The potentials have no explicit long-range electrostatics. PET-MAD's energies favour large dipoles more than r²SCAN's do, so it probably exaggerates differences between layers. The slab's free faces can set its gap. The melt's height is fixed by an assumed volume for each oxide, which the added thickness mostly repeats.", "note": "This is one small glass. Its step scatters from glass to glass by 0.6 to 1.2 V, depending on the layer, so only the mean of many is a prediction. A state's shares are as the DFT code divides it among the atoms, and another division would give other shares.", "zero_of_the_shifts": "The blank only adds HfO₂ to HfO₂, which should shift nothing, yet its vacuum step lies 0.26 ± 0.05 V from that of the stack with no layer, for an unknown cause. So the zero of these shifts is unsure by about that much, and those from the blank were mostly more negative than the measured ones.", "threshold_shift_of_all_cells_V": {"mean": -1.454, "standard_error": 0.088, "cells": 125, "mean_from_the_stack_with_no_layer": -1.189}, "r2SCAN": {"vacuum_step_hafnia_less_silica_eV": -0.42, "slab_gap_eV": 3.847, "highest_filled_state_shares": {"Si": 0.03, "O": 0.93, "Hf": 0.0, "Na": 0.02, "Li": 0.01}, "lowest_empty_state_shares": {"Si": 0.0, "O": 0.47, "Hf": 0.5, "Na": 0.03, "Li": 0.0}, "threshold_shift_V": -1.123, "largest_force_left_eV_per_angstrom": 0.111, "dopants": {"Li": {"effective_coordination_number": 2.21, "oxygen_bond_angstrom": 1.949, "share_of_its_oxygens_on_Si": 1.0, "share_of_its_oxygens_on_Hf": 0.25}, "Na": {"effective_coordination_number": 4.12, "oxygen_bond_angstrom": 2.389, "share_of_its_oxygens_on_Si": 0.35, "share_of_its_oxygens_on_Hf": 0.83}}, "Si_O_Si_bridges": 42, "oxygens_on_one_Si": 12, "O_O_bonds": 0}, "structure_from_the_learned_potentials": {"cell_angstrom": [10.5, 10.5, 28.0], "elements": "Si O Si Si Si O O O O Si O O Si O O O O O Si O O Si O O Si Si O Si O Si O O O O Si O O Si O Si O O O Si Si O Si Si Si O Si O O O Si O O O O O O O O Si O O O O O Si O O Hf O Hf O O O O O O Hf O O O Hf Hf O Hf O O Hf Hf Hf O O Hf O Hf O O Hf Hf Hf O Hf O O O Hf O O Hf Hf Hf O O O O O O Hf O O Hf O O O O O O O O O O Hf O O Hf Hf O O O O Na Li O O Na Na Na Li Na Na O O", "tags": "000010011100010000011100110110011101101110000110110000111001101111001000221212122212212122222111211121122122221122122121122111222221111112111111111111111111", "positions_angstrom": [[8.664, 9.329, 6.276], [10.185, 8.838, 6.215], [7.684, 6.596, 6.129], [7.259, 2.282, 8.555], [9.005, 7.51, 11.014], [2.057, 10.131, 6.197], [5.978, 1.662, 7.761], [2.588, 6.022, 11.389], [3.338, 0.053, 15.052], [2.795, 2.332, 9.165], [9.453, 3.037, 5.282], [3.985, 9.291, 7.672], [4.941, 5.082, 6.302], [9.998, 10.314, 9.85], [10.035, 4.465, 7.531], [1.264, 8.725, 8.261], [8.048, 9.364, 7.796], [1.68, 3.224, 8.328], [7.469, 8.053, 8.596], [4.746, 6.981, 16.796], [3.73, 7.35, 9.689], [3.099, 10.413, 10.893], [6.226, 5.941, 5.786], [8.746, 0.332, 5.666], [5.231, 4.381, 9.249], [4.071, 6.485, 11.029], [8.416, 2.32, 7.44], [8.951, 0.796, 10.745], [4.111, 3.235, 9.377], [5.539, 1.998, 6.216], [4.389, 0.881, 5.945], [2.068, 3.681, 12.186], [10.355, 7.698, 10.119], [7.657, 1.228, 9.697], [3.386, 0.126, 6.987], [2.661, 1.463, 10.551], [0.639, 4.798, 10.064], [2.026, 5.938, 6.15], [8.064, 0.01, 11.84], [5.254, 7.15, 13.815], [6.756, 3.714, 9.185], [6.88, 1.986, 5.293], [7.811, 8.13, 5.528], [4.512, 8.522, 8.974], [0.859, 4.606, 8.445], [9.583, 2.135, 11.267], [2.713, 2.989, 13.548], [1.22, 8.806, 6.639], [1.363, 5.004, 11.572], [5.114, 5.314, 10.554], [9.922, 4.499, 5.902], [8.8, 5.603, 5.507], [1.813, 5.718, 7.751], [5.887, 7.891, 8.455], [2.357, 0.114, 13.758], [4.271, 2.506, 13.653], [9.341, 8.106, 12.483], [4.932, 5.23, 7.906], [3.539, 5.602, 5.684], [1.851, 9.413, 10.63], [1.783, 1.636, 13.685], [0.9, 5.006, 5.386], [4.75, 7.295, 12.228], [0.571, 9.104, 9.687], [7.809, 8.237, 10.146], [8.331, 4.249, 13.921], [4.967, 3.49, 5.992], [1.839, 7.519, 5.897], [1.171, 9.534, 13.878], [8.409, 1.913, 5.869], [7.998, 6.759, 7.744], [3.024, 1.074, 8.23], [6.182, 5.233, 21.192], [7.294, 3.483, 20.901], [4.177, 0.371, 18.678], [10.015, 10.481, 20.704], [1.135, 5.174, 16.65], [7.624, 1.734, 22.715], [8.432, 6.045, 11.336], [4.816, 1.731, 22.667], [10.014, 3.476, 20.7], [3.518, 10.48, 22.29], [2.229, 7.576, 16.744], [2.046, 10.48, 20.898], [7.295, 10.485, 20.902], [9.04, 8.768, 18.842], [0.93, 1.73, 21.181], [5.497, 2.91, 16.489], [0.932, 8.73, 21.183], [2.374, 8.732, 22.713], [2.373, 1.733, 22.707], [8.77, 3.481, 22.288], [0.932, 5.229, 21.182], [3.104, 5.724, 15.698], [2.488, 3.994, 14.787], [6.763, 0.991, 14.686], [6.183, 8.735, 21.19], [9.316, 7.126, 17.813], [5.41, 7.186, 18.59], [9.839, 6.87, 14.791], [4.766, 10.483, 20.707], [0.777, 6.787, 17.873], [0.686, 7.592, 13.621], [8.769, 10.483, 22.29], [7.626, 5.232, 22.718], [0.686, 0.642, 17.651], [10.068, 1.732, 22.66], [4.816, 5.232, 22.666], [2.044, 6.98, 20.9], [6.18, 1.734, 21.191], [4.484, 9.79, 10.137], [0.6, 8.63, 19.023], [3.518, 6.98, 22.292], [3.516, 3.48, 22.291], [5.008, 3.474, 18.33], [10.013, 6.98, 20.7], [4.816, 8.73, 22.663], [9.315, 10.267, 17.623], [2.373, 5.23, 22.712], [3.355, 10.351, 12.475], [0.845, 1.889, 19.108], [8.772, 6.981, 22.291], [7.626, 8.737, 22.717], [0.805, 2.317, 16.632], [1.713, 3.588, 17.954], [0.86, 5.15, 19.088], [4.765, 6.981, 20.707], [10.068, 5.229, 22.657], [4.765, 3.481, 20.708], [2.045, 3.482, 20.895], [10.068, 8.726, 22.659], [2.299, 6.801, 14.26], [6.919, 8.489, 18.949], [5.09, 0.042, 16.919], [3.342, 2.254, 18.439], [3.774, 8.89, 16.401], [4.181, 8.775, 18.597], [7.294, 6.984, 20.907], [5.028, 1.374, 15.227], [8.553, 6.069, 13.427], [2.466, 10.326, 17.545], [5.851, 1.683, 19.043], [0.299, 5.712, 12.562], [3.465, 4.655, 17.638], [8.814, 5.004, 19.16], [6.477, 10.396, 10.825], [4.743, 5.728, 14.423], [6.065, 5.218, 18.99], [8.362, 1.958, 13.305], [7.302, 0.819, 17.111], [8.864, 4.07, 10.596], [7.954, 9.291, 13.196], [0.104, 4.087, 14.933], [6.125, 4.03, 14.422], [6.889, 7.136, 13.737], [4.725, 8.417, 14.658]]}, "structure_after_r2SCAN": {"cell_angstrom": [10.5, 10.5, 28.0], "elements": "Si O Si Si Si O O O O Si O O Si O O O O O Si O O Si O O Si Si O Si O Si O O O O Si O O Si O Si O O O Si Si O Si Si Si O Si O O O Si O O O O O O O O Si O O O O O Si O O Hf O Hf O O O O O O Hf O O O Hf Hf O Hf O O Hf Hf Hf O O Hf O Hf O O Hf Hf Hf O Hf O O O Hf O O Hf Hf Hf O O O O O O Hf O O Hf O O O O O O O O O O Hf O O Hf Hf O O O O Na Li O O Na Na Na Li Na Na O O", "tags": "000010011100010000011100110110011101101110000110110000111001101111001000221212122212212122222111211121122122221122122121122111222221111112111111111111111111", "positions_angstrom": [[8.664, 9.329, 6.276], [10.185, 8.838, 6.215], [7.684, 6.596, 6.129], [7.259, 2.282, 8.555], [9.003, 7.461, 11.016], [2.057, 10.131, 6.197], [5.978, 1.662, 7.761], [2.577, 6.097, 11.412], [3.276, 0.023, 14.984], [2.786, 2.326, 9.17], [9.453, 3.037, 5.282], [3.985, 9.291, 7.672], [4.941, 5.082, 6.302], [9.976, 10.274, 9.831], [10.035, 4.465, 7.531], [1.264, 8.725, 8.261], [8.048, 9.364, 7.796], [1.68, 3.224, 8.328], [7.469, 8.053, 8.596], [4.652, 6.88, 16.682], [3.732, 7.344, 9.676], [3.078, 10.39, 10.871], [6.226, 5.941, 5.786], [8.746, 0.332, 5.666], [5.22, 4.372, 9.246], [4.077, 6.5, 11.029], [8.416, 2.32, 7.44], [8.95, 0.76, 10.737], [4.115, 3.211, 9.365], [5.539, 1.998, 6.216], [4.389, 0.881, 5.945], [2.148, 3.681, 12.049], [10.348, 7.658, 10.106], [7.657, 1.236, 9.7], [3.386, 0.126, 6.987], [2.645, 1.44, 10.542], [0.646, 4.823, 10.055], [2.026, 5.938, 6.15], [8.045, -0.017, 11.819], [5.293, 7.118, 13.789], [6.747, 3.713, 9.18], [6.88, 1.986, 5.293], [7.811, 8.13, 5.528], [4.512, 8.522, 8.974], [0.859, 4.606, 8.445], [9.613, 2.078, 11.273], [2.754, 2.963, 13.417], [1.22, 8.806, 6.639], [1.392, 5.023, 11.55], [5.075, 5.292, 10.556], [9.922, 4.499, 5.902], [8.8, 5.603, 5.507], [1.813, 5.718, 7.751], [5.887, 7.891, 8.455], [2.312, 0.12, 13.694], [4.29, 2.436, 13.536], [9.352, 8.08, 12.468], [4.932, 5.23, 7.906], [3.539, 5.602, 5.684], [1.833, 9.388, 10.622], [1.768, 1.648, 13.564], [0.9, 5.006, 5.386], [4.814, 7.308, 12.193], [0.554, 9.069, 9.684], [7.812, 8.182, 10.146], [8.394, 4.208, 13.958], [4.967, 3.49, 5.992], [1.839, 7.519, 5.897], [1.106, 9.566, 13.807], [8.409, 1.913, 5.869], [7.998, 6.759, 7.744], [3.024, 1.074, 8.23], [6.04, 5.153, 21.053], [7.152, 3.403, 20.763], [4.068, 0.3, 18.552], [9.873, 10.4, 20.565], [1.063, 5.044, 16.476], [7.482, 1.654, 22.577], [8.459, 5.993, 11.365], [4.673, 1.65, 22.529], [9.872, 3.396, 20.561], [3.376, 10.4, 22.152], [2.151, 7.488, 16.683], [1.904, 10.399, 20.76], [7.153, 10.405, 20.764], [8.922, 8.648, 18.688], [0.788, 1.65, 21.042], [5.443, 2.85, 16.384], [0.79, 8.65, 21.045], [2.232, 8.651, 22.575], [2.231, 1.653, 22.568], [8.628, 3.4, 22.15], [0.79, 5.149, 21.043], [3.082, 5.668, 15.618], [2.508, 3.97, 14.639], [6.763, 0.91, 14.615], [6.041, 8.654, 21.051], [9.129, 7.013, 17.659], [5.314, 7.1, 18.47], [9.915, 6.908, 14.808], [4.624, 10.403, 20.569], [0.602, 6.659, 17.627], [0.718, 7.597, 13.577], [8.627, 10.402, 22.152], [7.484, 5.151, 22.579], [0.577, 0.533, 17.529], [9.926, 1.651, 22.522], [4.674, 5.152, 22.528], [1.902, 6.9, 20.761], [6.038, 1.653, 21.052], [4.471, 9.79, 10.124], [0.459, 8.506, 18.861], [3.376, 6.899, 22.153], [3.374, 3.4, 22.152], [4.899, 3.393, 18.224], [9.871, 6.899, 20.561], [4.674, 8.65, 22.525], [9.209, 10.163, 17.482], [2.231, 5.15, 22.574], [3.339, 10.314, 12.446], [0.718, 1.804, 18.965], [8.63, 6.9, 22.153], [7.484, 8.656, 22.579], [0.725, 2.199, 16.498], [1.605, 3.494, 17.84], [0.727, 5.083, 18.924], [4.623, 6.9, 20.568], [9.926, 5.148, 22.518], [4.623, 3.4, 20.57], [1.903, 3.402, 20.757], [9.926, 8.645, 22.521], [2.359, 6.886, 14.225], [6.808, 8.415, 18.818], [5.006, -0.023, 16.81], [3.232, 2.177, 18.321], [3.689, 8.817, 16.297], [4.111, 8.702, 18.447], [7.152, 6.904, 20.768], [5.021, 1.299, 15.137], [8.625, 6.022, 13.467], [2.37, 10.243, 17.432], [5.739, 1.604, 18.917], [0.328, 5.669, 12.579], [3.366, 4.57, 17.527], [8.65, 4.853, 18.965], [6.436, 10.479, 10.864], [4.733, 5.689, 14.334], [5.958, 5.126, 18.86], [8.38, 1.896, 13.309], [7.209, 0.662, 17.068], [8.914, 4.018, 10.632], [7.92, 9.274, 13.199], [0.153, 3.766, 14.828], [6.163, 4.014, 14.446], [6.932, 7.051, 13.751], [4.797, 8.407, 14.615]]}, "run_times": ["melt and quench of 2 cells with the learned potential PET-MAD, 64 runs (156 atoms): 2,071 to 7,393 s each on 4 vCPUs (AMD EPYC, Intel Xeon).", "r²SCAN relaxation, 126 runs (156 atoms): 105 to 1,042 s each on 16 vCPUs (AMD EPYC, Intel Xeon).", "HSE06 single point, 4 runs (156 atoms): 309 to 415 s each on 16 vCPUs (AMD EPYC)."]}